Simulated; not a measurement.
{"formula": "Na2FeF5", "space_group": "C2/c", "property": "phonon spectrum", "method": {"name": "harmonic phonons by finite displacements in r²SCAN+U", "program": "The DFT code for the forces and phonopy 4.13 for the interpolation, with our own scripts for the force constants and sums", "known_error": "In our tests of r²SCAN on magnetic insulators, mostly with a U, the highest optical frequency at Γ, without any longitudinal shift, was typically 1% from the measured one and at worst 35% (17 crystals), and the entropy, which lacks the spins' part, up to 22% too low (4)."}, "notes": ["The force constants are from frozen waves at 6 distinct wavevectors, on a superlattice that is at least 10 Å across.", "The LO–TO splitting is from Born charges and ε∞ found by perturbation theory with PBEsol+U, on the crystal as relaxed in PBEsol+U, with a U of 3.5 eV on Fe, so the longitudinal modes and the highest frequency are less sure than the rest.", "The optical frequencies at Γ are without the shift of the longitudinal modes.", "The sums over the modes are given whether or not the crystal survives to each temperature, and leave out anharmonicity, thermal expansion and the spins' part.", "An instability between the calculated wavevectors could be missed, as could a weak one to a uniform strain.", "The Debye temperature is that of a Debye spectrum with the same mean frequency, and can lie far from the usual one, which rests on the sound waves.", "The dispersion's lines are in the reciprocal axes of the conventional cell, and run from Γ up to the wave that doubles the primitive cell. A point with * is interpolated, which is least sure for the lowest branches, and can make a real mode imaginary. At ζ = 0 the longitudinal modes have their shift for that direction.", "Wavevectors q are in the reciprocal axes of the conventional cell.", "The remaining notes are on the crystal's structure and ground state.", "In our tests on five chlorides and bromides, the gap in r²SCAN with a U was up to 1.5 eV too narrow. We have tested no fluoride, whose gap may be several eV too narrow.", "r²SCAN+U can choose the wrong magnetic order, or give one to a crystal that really has none."], "structure": {"cell": {"a": 11.516, "b": 5.398, "c": 7.442, "beta": 113.36}, "sites": [["Na", "8f", 0.1393, 0.5006, 0.2575], ["Fe", "4a", 0, 0, 0], ["F", "4e", 0, 0.8475, 0.25], ["F", "8f", 0.0713, 0.3059, 0.4613], ["F", "8f", 0.1647, 0.1358, 0.1354]], "relaxed_in": "r²SCAN+U (U = 2.5 eV on Fe)", "starting_structure": "a calculated one from the Alexandria database"}, "values": {"has_imaginary_modes": false, "highest_frequency_cm-1": 599, "optical_frequencies_at_gamma_cm-1": [67, 79, 88, 96, 112, 123, 123, 149, 156, 157, 160, 172, 176, 187, 191, 196, 209, 217, 217, 228, 231, 239, 248, 253, 260, 271, 276, 287, 288, 305, 308, 316, 317, 318, 360, 384, 391, 411, 412, 496, 505, 506, 520, 530, 539], "highest_longitudinal_frequency_at_gamma_cm-1": 599, "frequencies_at_zone_boundary_cm-1": {"q = (1, 0, 0)": [32, 51, 70, 70, 84, 94, 109, 122, 122, 130, 142, 158, 159, 170, 171, 176, 178, 191, 204, 209, 212, 219, 219, 220, 237, 242, 249, 263, 263, 266, 273, 295, 304, 313, 313, 326, 341, 364, 388, 391, 414, 430, 495, 510, 515, 533, 539, 585], "q = (0, 0, 1/2)": [48, 48, 63, 63, 96, 96, 103, 103, 119, 119, 145, 145, 164, 164, 172, 172, 204, 204, 206, 206, 218, 218, 229, 229, 244, 244, 268, 268, 274, 274, 292, 292, 308, 308, 324, 324, 333, 333, 409, 409, 416, 416, 501, 501, 531, 531, 545, 545], "q = (1/2, 1/2, 0)": [54, 62, 62, 88, 94, 98, 99, 109, 112, 130, 135, 137, 150, 159, 168, 171, 180, 182, 194, 196, 208, 214, 230, 232, 246, 252, 254, 258, 271, 279, 287, 305, 306, 312, 319, 326, 327, 369, 375, 397, 412, 431, 505, 510, 521, 533, 540, 576], "q = (1, 0, 1/2)": [58, 58, 70, 70, 105, 105, 118, 118, 122, 122, 156, 156, 160, 160, 174, 174, 194, 194, 205, 205, 207, 207, 214, 214, 235, 235, 263, 263, 277, 277, 296, 296, 305, 305, 326, 326, 331, 331, 395, 395, 418, 418, 505, 505, 537, 537, 556, 556], "q = (1/2, 1/2, 1/2)": [61, 63, 73, 80, 91, 93, 106, 106, 120, 132, 137, 145, 150, 164, 181, 183, 183, 186, 195, 197, 212, 216, 220, 225, 243, 251, 260, 261, 280, 286, 292, 294, 301, 308, 315, 320, 336, 347, 384, 394, 413, 428, 510, 518, 533, 539, 544, 550]}, "dispersion_cm-1": {"(ζ, 0, 0)": {"ζ = 0": [0, 0, 0, 67, 79, 94, 96, 112, 123, 125, 149, 157, 157, 160, 175, 176, 187, 191, 209, 217, 217, 226, 228, 231, 239, 248, 253, 260, 271, 276, 287, 292, 308, 313, 316, 317, 318, 360, 384, 391, 411, 412, 499, 505, 520, 530, 539, 600], "ζ = 1/2*": [26, 36, 64, 71, 80, 99, 102, 105, 119, 126, 144, 153, 158, 160, 176, 177, 194, 195, 204, 215, 216, 217, 225, 225, 240, 243, 249, 264, 265, 270, 276, 295, 304, 312, 314, 325, 332, 360, 389, 391, 413, 420, 497, 508, 521, 526, 539, 593], "ζ = 1": [32, 51, 70, 70, 84, 94, 109, 122, 122, 130, 142, 158, 159, 170, 171, 176, 178, 191, 204, 209, 212, 219, 219, 220, 237, 242, 249, 263, 263, 266, 273, 295, 304, 313, 313, 326, 341, 364, 388, 391, 414, 430, 495, 510, 515, 533, 539, 585]}, "(0, ζ, 0)": {"ζ = 0": [0, 0, 0, 67, 79, 88, 106, 112, 123, 123, 149, 156, 157, 160, 172, 176, 191, 196, 202, 209, 217, 218, 228, 233, 239, 248, 253, 260, 276, 283, 288, 298, 305, 308, 316, 317, 330, 382, 384, 391, 411, 412, 496, 506, 520, 523, 539, 591], "ζ = 1/2*": [45, 62, 68, 85, 89, 106, 109, 113, 115, 123, 138, 140, 142, 152, 163, 176, 178, 180, 190, 198, 203, 222, 231, 238, 243, 248, 255, 262, 280, 280, 287, 293, 310, 312, 321, 321, 328, 368, 374, 397, 420, 420, 508, 510, 532, 533, 540, 566], "ζ = 1": [32, 51, 70, 70, 84, 94, 109, 122, 122, 130, 142, 158, 159, 170, 171, 176, 178, 191, 204, 209, 212, 219, 219, 220, 237, 242, 249, 263, 263, 266, 273, 295, 304, 313, 313, 326, 341, 364, 388, 391, 414, 430, 495, 510, 515, 533, 539, 585]}, "(0, 0, ζ)": {"ζ = 0": [0, 0, 0, 67, 79, 89, 96, 112, 123, 127, 149, 157, 160, 160, 176, 187, 187, 191, 205, 209, 217, 225, 228, 231, 239, 248, 253, 271, 276, 282, 287, 304, 308, 316, 317, 318, 327, 360, 384, 411, 412, 443, 496, 505, 520, 530, 539, 550], "ζ = 1/4*": [28, 30, 65, 72, 72, 90, 95, 107, 121, 125, 147, 150, 155, 164, 177, 193, 196, 200, 202, 206, 207, 220, 223, 243, 245, 248, 255, 264, 276, 280, 291, 298, 307, 313, 318, 322, 329, 347, 396, 411, 411, 434, 498, 504, 525, 532, 541, 548], "ζ = 1/2": [48, 48, 63, 63, 96, 96, 103, 103, 119, 119, 145, 145, 164, 164, 172, 172, 204, 204, 206, 206, 218, 218, 229, 229, 244, 244, 268, 268, 274, 274, 292, 292, 308, 308, 324, 324, 333, 333, 409, 409, 416, 416, 501, 501, 531, 531, 545, 545]}}, "density_of_states": {"bin_width_cm-1": 40, "percent_of_modes": [1, 7, 10, 10, 12, 11, 11, 11, 6, 4, 5, 0, 4, 7, 1]}, "mean_frequency_cm-1": 258, "mean_frequency_by_element_cm-1": {"Na": 200, "Fe": 277, "F": 278}, "debye_temperature_of_the_mean_frequency_K": 495, "widest_gap_cm-1": 34, "branch_groups": [{"branches": 42, "range_cm-1": [0, 461], "kinetic_energy_percent": {"F": 61, "Na": 28, "Fe": 11}}, {"branches": 6, "range_cm-1": [495, 599], "kinetic_energy_percent": {"F": 74, "Fe": 24}}], "zero_point_energy_meV_per_atom": 48.0, "vibrational_free_energy_meV_per_atom": {"50 K": 48, "100 K": 45, "200 K": 32, "298 K": 10, "600 K": -97, "1000 K": -298}, "vibrational_entropy_J_per_K_mol_atoms": {"50 K": 2.1, "100 K": 7.3, "200 K": 17.6, "298 K": 25.6, "600 K": 41.6, "1000 K": 54.0}, "isochoric_heat_capacity_J_per_K_mol_atoms": {"50 K": 4.3, "100 K": 11.0, "200 K": 18.5, "298 K": 21.5, "600 K": 24.0, "1000 K": 24.6}, "isochoric_specific_heat_at_298_K_J_per_g_K": 0.872, "mean_on_site_force_constant_N_per_m": {"Na": 62, "Fe": 346, "F": 111}, "rms_displacement_along_one_axis_at_298_K_Å": {"Na": 0.132, "Fe": 0.099, "F": 0.139}, "rms_displacement_along_one_axis_at_0_K_Å": {"Na": 0.067, "Fe": 0.043, "F": 0.069}, "rms_displacement_by_axis_at_298_K_Å": {"Na": {"a": 0.125, "b": 0.133, "c": 0.133}, "Fe": {"a": 0.104, "b": 0.096, "c": 0.094}, "F": {"a": 0.141, "b": 0.132, "c": 0.142}}}, "ground_state": {"method": "r²SCAN+U", "program": "dft", "energy_above_hull_meV_per_atom": 11, "magnetic_order": "antiferromagnetic"}, "notes_on_the_results": {"notes": ["The zone's boundary is listed only where a wave doubles the cell. The softest mode there has 43% of its kinetic energy on F, 32% on Fe and 25% on Na, and moves the atoms mostly along c.", "The forces are those of its calculated antiferromagnetic order at 0 K."]}, "run_times": {"this_property": ["r²SCAN+U single point, 119 runs (spin-polarised): from 7 s (16 atoms, 64 k-points) to 82 s (32 atoms, 32 k-points) on 16 vCPUs, summing to 50 min.", "PBEsol+U single point, 2 runs (16 atoms, spin-polarised): 13 s (60 k-points) and 49 s (200 k-points) on 4 vCPUs (Intel Xeon Platinum 8488C).", "PBEsol+U relaxation (16 atoms, 60 k-points, spin-polarised, 6 steps): 50 s on 4 vCPUs (Intel Xeon 6975P-C).", "PBEsol+U single point with band energies (16 atoms, 200 k-points, bands at 156 k-points, spin-polarised): 68 s on 4 vCPUs (Intel Xeon Platinum 8488C).", "PBEsol+U single point with band energies (16 atoms, 200 k-points, bands at 67 k-points, spin-polarised): 17 s on 16 vCPUs (AMD EPYC).", "PBEsol+U DFPT permittivity and Born charges with their ground state (16 atoms, 72 k-points, further k-points of its own for the field's response, spin-polarised): 2.8 min on 4 vCPUs (Intel Xeon 6975P-C).", "phonopy, phonon spectrum and thermal properties from given force constants (16 atoms): 7 s on 4 vCPUs (AMD EPYC).", "phonopy, phonon density of states from given force constants (16 atoms): 4 s on 4 vCPUs (AMD EPYC).", "phonopy, phonon dispersion from given force constants (16 atoms): 1 s on 4 vCPUs (AMD EPYC).", "Together these used 14 vCPU-hours."]}}